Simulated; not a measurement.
{"formula": "Mg5AgIn4", "space_group": "P4/mmm", "property": "surface energy and work function", "of": {"face": "(0 0 1)", "termination": "half a plane of Mg, with In at 2.18 Å, Mg at 4.37 Å, In at 6.54 Å, Mg at 8.72 Å and Ag at 10.45 Å beneath it as cut"}, "method": {"name": "r²SCAN on a slab", "program": "dft", "known_error": "In our r²SCAN tests, work functions were 0.2 eV too low on average and up to 0.7 (37 faces of 16 crystals), and five elements' mean surface energies within 21% of measurement; compounds' are untested."}, "notes": ["The surface stress is rough: in our test on one face of a metal, it went from 0.8 to 1.9 N/m with the mesh and the thickness.", "The cut leaves half of one plane on each side, and a face that ends in a whole plane can have very different values.", "The cut breaks 38.3 Mg–In (3.16 Å) and 9.6 Mg–Mg (3.23 Å) bonds per nm², for the two new faces together.", "The slab is bare and stoichiometric. A learned potential (PET-OMat) chose its cut and starting positions, from which r²SCAN relaxed it. A reconstruction may have been missed, and no other thickness was tried."], "caution": "The crystal's structure or ground state is in some doubt; see the notes after the results.", "structure": {"cell": {"a": 3.231, "c": 20.891}, "sites": [["Mg", "1a", 0, 0, 0], ["Mg", "2g", 0, 0, 0.2094], ["Mg", "2g", 0, 0, 0.4173], ["Ag", "1d", 0.5, 0.5, 0.5], ["In", "2h", 0.5, 0.5, 0.1046], ["In", "2h", 0.5, 0.5, 0.313]], "relaxed_in": "r²SCAN", "starting_structure": "a guess, made by putting other elements into another crystal's structure, and relaxing or resizing it with learned potentials", "slab": {"atoms": 20, "thickness_A": 20.9, "surface_cell": {"a": 3.23, "b": 6.46, "gamma": 90.0}}}, "values": {"surface_energy_J_per_m2": 0.78, "work_function_eV": 3.36, "tensile_surface_stress_averaged_over_directions_N_per_m": -0.7, "outer_atoms_move_out_from_slab_middle_A": {"Mg": -0.48}}, "ground_state": {"method": "r²SCAN", "program": "dft", "energy_above_hull_meV_per_atom": 10, "magnetic_order": "none"}, "notes_on_the_results": {"notes": ["Another cut of this face gives 0.77 J/m², as the mean of its two sides.", "Another cut of this face gives 0.78 J/m², as the mean of its two sides.", "The remaining notes are on the crystal's structure and ground state.", "Learned potentials relaxed some other structures of this formula and put them higher, and DFT didn't calculate them, so one may still be lower."]}, "run_times": {"this_property": ["The learned potential PET-OMat, first guess at the structure, which DFT may not use (10 atoms): 8 s on 4 vCPUs (Intel Xeon).", "The learned potential PET-OMat, screening and relaxations of candidate slabs, 3 runs (at most 112 atoms): from 30 s (1 face) to 3.4 min (15 faces) on 16 vCPUs, summing to 4.5 min.", "r²SCAN relaxation in a fixed cell, 6 runs (cell with vacuum, 4 steps): from 6 s (10 atoms, 144 k-points) to 2.4 min (50 atoms, 24 k-points) on 16 vCPUs, summing to 6.5 min.", "r²SCAN single point, 8 runs: from 12 s (10 atoms, 1,156 k-points) to 2.3 min (40 atoms, 51 k-points, cell with vacuum) on 16 vCPUs (Intel Xeon), summing to 10 min.", "r²SCAN single point, 2 runs (10 atoms, 289 k-points, cell with vacuum): 46 to 53 s each on 4 vCPUs (Intel Xeon).", "Together these used 5.7 vCPU-hours.", "These runs were for 6 cuts of its faces together."]}}